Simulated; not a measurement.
{"material": "amorphous SiO₂/largely crystalline HfO₂ with an oxide layer of 75% Ta and 25% Ga", "family": "dipole layers between amorphous silica and largely crystalline hafnia", "design": {"dopant": "Ga", "codopant": "Ta", "share": 75}, "added_cations_1e14_per_cm2": {"Ga": 1.81, "Ta": 5.44}, "method": "Learned potentials made this structure. NEP89 quenched the two films, and PET-MAD relaxed them, and then, with every mass set to 25 u, melted the middle of the stack at 5000 K, held it at 3200 K for 4.5 ps, cooled it to 1400 K in 9 ps and then to 100 K, and relaxed it. r²SCAN at 500 eV (PAW, Γ point, dipole correction) then relaxed it for up to 12 steps, towards 0.12 eV/Å. Atoms tagged 0 stayed where the potentials put them, and those tagged 2 moved as one body. The undoped stacks' and crystalline oxides' values were calculated beforehand in the DFT code, with the same PAW files. A threshold shift is the vacuum step of a blank, which is the same stack with a layer of HfO₂, less this stack's.", "check_against_measurements": "This method missed its check: for six elements, differences between mean shifts were 0.32 V off, where 0.25 was allowed and predicting no change gives 0.44. That supports a large change's direction, and not its size. The other quantities are unchecked. No measured shift was compared for Ga.", "limits": "There is no silicon channel, gate metal or fixed charge, and the layer was put at the interface by hand. The potentials have no explicit long-range electrostatics. PET-MAD's energies favour large dipoles more than r²SCAN's do, so it probably exaggerates differences between layers. The slab's free faces can set its gap. The melt's height is fixed by an assumed volume for each oxide, which the added thickness mostly repeats.", "note": "This is one small glass. Its step scatters from glass to glass by 0.6 to 1.2 V, depending on the layer, so only the mean of many is a prediction. A state's shares are as the DFT code divides it among the atoms, and another division would give other shares.", "zero_of_the_shifts": "The blank only adds HfO₂ to HfO₂, which should shift nothing, yet its vacuum step lies 0.26 ± 0.05 V from that of the stack with no layer, for an unknown cause. So the zero of these shifts is unsure by about that much, and those from the blank were mostly more negative than the measured ones. This layer's mean shift is negative from the blank and positive from the stack with no layer, so the calculation doesn't show which way it moves a threshold.", "threshold_shift_of_all_cells_V": {"mean": -0.124, "standard_error": 0.075, "cells": 127, "mean_from_the_stack_with_no_layer": 0.145}, "r2SCAN": {"vacuum_step_hafnia_less_silica_eV": -1.231, "slab_gap_eV": 3.762, "highest_filled_state_shares": {"O": 0.95, "Si": 0.0, "Hf": 0.04, "Ta": 0.01, "Ga": 0.01}, "lowest_empty_state_shares": {"O": 0.34, "Si": 0.0, "Hf": 0.05, "Ta": 0.6, "Ga": 0.0}, "threshold_shift_V": -0.449, "largest_force_left_eV_per_angstrom": 0.089, "dopants": {"Ga": {"effective_coordination_number": 3.87, "oxygen_bond_angstrom": 1.846, "share_of_its_oxygens_on_Si": 0.38, "share_of_its_oxygens_on_Hf": 0.62}, "Ta": {"effective_coordination_number": 4.8, "oxygen_bond_angstrom": 1.926, "share_of_its_oxygens_on_Si": 0.27, "share_of_its_oxygens_on_Hf": 0.65}}, "Si_O_Si_bridges": 42, "oxygens_on_one_Si": 12, "O_O_bonds": 0}, "structure_from_the_learned_potentials": {"cell_angstrom": [10.5, 10.5, 30.0], "elements": "O O Si O O Si O Si Si O O O Si O O O O O O O O O O Si O O O O O Si Si O Si Si O O O O Si O O O O Si Si O Si Si Si O O Si Si O Si O O O Si O O O Si O Si O O Si O O O Si O O Hf O O O Hf O Hf O O O O O O Hf O O Hf O O O O O Hf O Hf O Hf O Hf O Hf Hf O Hf Hf Hf O Hf O O Hf O O Hf O Hf O Hf O O O O O O O O Hf Hf O Hf O O O O Hf O Hf O O O Ta O O O O Ga O Ta O O O O O Ta O Ga O Ta O O O Ta O Ta O O", "tags": "10111001000001111011110001100110010111100010001010000010110100100001101012122121121112211211112112221122221222212121212211221221111211122221121211111111111111111111111111", "positions_angstrom": [[6.729, 6.981, 11.574], [4.267, 9.809, 9.096], [0.875, 10.184, 11.875], [7.492, 7.635, 16.587], [6.484, 8.522, 13.708], [1.011, 0.326, 7.049], [6.202, 9.382, 7.176], [7.816, 9.38, 13.271], [4.406, 6.244, 7.518], [1.91, 1.123, 5.948], [3.037, 5.492, 7.908], [6.726, 3.792, 5.488], [10.164, 8.204, 6.936], [0.985, 6.257, 10.416], [7.892, 0.377, 13.85], [9.96, 2.263, 13.861], [5.423, 10.243, 15.743], [7.624, 4.59, 7.906], [3.535, 1.36, 10.368], [10.278, 9.957, 18.867], [0.234, 1.161, 11.594], [2.106, 9.882, 10.87], [8.337, 10.475, 8.166], [10.288, 6.881, 9.478], [7.386, 8.302, 9.215], [1.894, 3.934, 9.648], [7.885, 9.278, 11.639], [5.408, 3.419, 7.77], [9.9, 5.67, 8.472], [0.106, 8.502, 13.396], [6.28, 6.984, 13.141], [10.489, 1.35, 7.754], [3.357, 1.663, 6.474], [1.522, 4.807, 10.958], [8.288, 2.269, 6.835], [0.508, 3.849, 11.845], [2.823, 5.121, 11.88], [2.694, 5.547, 14.515], [7.768, 7.914, 10.734], [9.252, 4.658, 5.984], [2.946, 2.609, 7.755], [0.332, 9.541, 6.323], [4.729, 6.55, 13.168], [2.288, 4.052, 8.084], [7.985, 3.82, 6.516], [8.599, 2.178, 9.47], [7.521, 2.513, 10.669], [4.647, 9.438, 7.555], [2.896, 0.04, 9.612], [0.233, 6.815, 6.301], [1.908, 10.267, 8.273], [6.268, 4.406, 8.759], [8.918, 1.454, 8.073], [4.84, 5.424, 6.152], [10.116, 2.545, 12.266], [10.433, 8.205, 8.55], [2.83, 5.639, 19.092], [6.61, 3.804, 10.207], [7.622, 9.087, 7.83], [9.08, 7.014, 10.545], [4.16, 0.255, 6.702], [5.475, 5.844, 8.726], [4.085, 0.294, 14.893], [4.175, 7.852, 7.308], [10.364, 5.351, 6.94], [8.543, 8.26, 6.777], [1.026, 4.237, 7.083], [3.665, 5.318, 13.249], [4.528, 3.991, 13.622], [4.233, 2.712, 5.558], [6.45, 1.413, 11.172], [5.255, 3.833, 6.173], [1.05, 0.85, 16.514], [6.691, 0.809, 24.451], [7.064, 2.639, 20.362], [6.694, 4.308, 24.461], [1.44, 0.807, 24.452], [7.978, 0.615, 20.237], [2.735, 9.549, 24.083], [7.944, 7.739, 19.578], [6.802, 6.141, 20.326], [9.461, 2.556, 22.692], [3.061, 1.521, 18.255], [0.7, 2.93, 18.569], [8.279, 5.48, 17.906], [9.132, 7.808, 24.504], [6.739, 6.055, 22.5], [4.438, 4.307, 18.971], [10.389, 8.683, 16.65], [6.736, 9.558, 22.494], [1.401, 6.287, 20.412], [0.264, 0.856, 20.892], [2.722, 7.885, 20.267], [5.729, 7.792, 20.95], [6.74, 2.565, 22.498], [9.765, 6.267, 16.062], [9.645, 4.32, 19.004], [1.488, 6.053, 22.5], [2.738, 2.552, 24.086], [6.692, 7.81, 24.453], [9.198, 7.451, 17.832], [8.174, 4.467, 20.408], [7.987, 9.555, 24.078], [4.208, 9.551, 22.692], [0.074, 0.806, 22.978], [7.988, 2.554, 24.082], [5.684, 4.34, 20.806], [7.988, 6.055, 24.085], [2.736, 6.05, 24.087], [0.073, 7.805, 22.979], [3.881, 7.802, 24.51], [4.98, 3.423, 15.445], [3.886, 4.301, 24.512], [8.58, 3.826, 15.465], [5.322, 7.803, 22.982], [0.267, 7.903, 20.895], [4.21, 6.053, 22.699], [6.648, 9.438, 20.195], [1.439, 7.802, 24.455], [0.076, 4.306, 22.982], [3.345, 3.201, 20.24], [1.397, 9.606, 20.314], [9.132, 0.803, 24.503], [9.459, 9.557, 22.686], [5.339, 6.152, 18.904], [3.88, 0.797, 24.505], [1.49, 2.562, 22.498], [5.213, 9.057, 18.683], [0.452, 4.313, 20.756], [2.727, 0.619, 20.605], [3.619, 7.463, 18.437], [5.327, 4.305, 22.986], [4.704, 7.659, 16.646], [1.529, 2.377, 20.384], [6.534, 2.279, 15.088], [4.212, 2.555, 22.698], [1.486, 9.553, 22.496], [9.136, 4.304, 24.506], [5.322, 0.803, 22.98], [0.029, 6.218, 18.865], [2.074, 2.564, 16.955], [1.443, 4.305, 24.46], [8.835, 1.113, 16.572], [9.46, 6.055, 22.696], [1.224, 6.068, 15.637], [7.487, 9.873, 18.1], [4.378, 0.454, 13.301], [1.148, 4.301, 16.254], [9.08, 8.585, 13.921], [4.759, 1.123, 11.671], [6.162, 4.826, 16.279], [7.854, 5.487, 15.836], [2.95, 9.702, 15.362], [2.338, 9.308, 18.309], [5.673, 2.573, 18.93], [0.827, 7.261, 14.079], [2.118, 7.137, 16.879], [6.022, 8.864, 16.89], [0.044, 8.763, 11.756], [4.177, 1.409, 19.688], [3.626, 1.775, 15.472], [8.882, 0.61, 18.488], [0.981, 9.939, 13.526], [7.244, 6.068, 14.096], [8.556, 2.851, 11.868], [8.381, 1.907, 14.954], [8.579, 2.53, 18.844], [1.525, 9.587, 16.643], [3.786, 3.845, 17.086], [5.528, 0.721, 20.776]]}, "structure_after_r2SCAN": {"cell_angstrom": [10.5, 10.5, 30.0], "elements": "O O Si O O Si O Si Si O O O Si O O O O O O O O O O Si O O O O O Si Si O Si Si O O O O Si O O O O Si Si O Si Si Si O O Si Si O Si O O O Si O O O Si O Si O O Si O O O Si O O Hf O O O Hf O Hf O O O O O O Hf O O Hf O O O O O Hf O Hf O Hf O Hf O Hf Hf O Hf Hf Hf O Hf O O Hf O O Hf O Hf O Hf O O O O O O O O Hf Hf O Hf O O O O Hf O Hf O O O Ta O O O O Ga O Ta O O O O O Ta O Ga O Ta O O O Ta O Ta O O", "tags": "10111001000001111011110001100110010111100010001010000010110100100001101012122121121112211211112112221122221222212121212211221221111211122221121211111111111111111111111111", "positions_angstrom": [[6.733, 7.075, 11.567], [4.267, 9.809, 9.096], [0.919, 10.303, 11.841], [7.61, 7.852, 16.256], [6.461, 8.714, 13.653], [1.011, 0.326, 7.049], [6.202, 9.382, 7.176], [7.816, 9.509, 13.129], [4.406, 6.244, 7.518], [1.91, 1.123, 5.948], [3.037, 5.492, 7.908], [6.726, 3.792, 5.488], [10.164, 8.204, 6.936], [1.036, 6.338, 10.357], [8.088, 0.464, 13.726], [10.117, 2.483, 13.831], [5.544, 10.602, 15.389], [7.624, 4.59, 7.906], [3.554, 1.498, 10.107], [10.27, 9.692, 18.206], [0.354, 1.31, 11.616], [2.218, 10.035, 10.923], [8.337, 10.475, 8.166], [10.288, 6.881, 9.478], [7.386, 8.302, 9.215], [1.845, 3.933, 9.621], [7.828, 9.398, 11.507], [5.408, 3.419, 7.77], [9.9, 5.67, 8.472], [-0.002, 8.473, 13.101], [6.191, 7.171, 13.093], [10.489, 1.35, 7.754], [3.357, 1.663, 6.474], [1.582, 4.899, 10.884], [8.288, 2.269, 6.835], [0.584, 4.012, 11.836], [2.975, 5.226, 11.62], [2.633, 5.622, 14.206], [7.784, 7.964, 10.72], [9.252, 4.658, 5.984], [2.946, 2.609, 7.755], [0.332, 9.541, 6.323], [4.618, 6.857, 13.022], [2.288, 4.052, 8.084], [7.985, 3.82, 6.516], [8.599, 2.178, 9.47], [7.593, 2.598, 10.662], [4.647, 9.438, 7.555], [2.911, 0.09, 9.563], [0.233, 6.815, 6.301], [1.908, 10.267, 8.273], [6.268, 4.406, 8.759], [8.918, 1.454, 8.073], [4.84, 5.424, 6.152], [10.215, 2.704, 12.233], [10.433, 8.205, 8.55], [2.912, 5.846, 18.434], [6.642, 3.862, 10.219], [7.622, 9.087, 7.83], [9.1, 7.042, 10.572], [4.16, 0.255, 6.702], [5.475, 5.844, 8.726], [4.214, 0.459, 14.486], [4.175, 7.852, 7.308], [10.364, 5.351, 6.94], [8.543, 8.26, 6.777], [1.026, 4.237, 7.083], [3.703, 5.514, 13.032], [4.682, 4.259, 13.353], [4.233, 2.712, 5.558], [6.555, 1.456, 11.083], [5.255, 3.833, 6.173], [1.125, 0.949, 15.87], [6.709, 0.963, 23.764], [7.012, 2.799, 19.728], [6.712, 4.463, 23.774], [1.458, 0.961, 23.765], [8.025, 0.782, 19.875], [2.753, 9.704, 23.396], [8.055, 8.005, 19.181], [6.918, 6.316, 19.639], [9.479, 2.711, 22.005], [2.743, 1.778, 17.867], [0.567, 3.062, 17.919], [8.104, 5.798, 17.742], [9.15, 7.963, 23.817], [6.757, 6.21, 21.813], [4.519, 4.538, 18.287], [10.57, 8.65, 15.887], [6.754, 9.713, 21.807], [1.481, 6.431, 19.738], [0.16, 1.01, 19.886], [2.788, 8.074, 19.604], [5.744, 7.939, 20.286], [6.758, 2.719, 21.811], [9.652, 6.358, 15.776], [9.618, 4.49, 18.499], [1.506, 6.207, 21.813], [2.756, 2.707, 23.398], [6.71, 7.964, 23.766], [9.334, 7.836, 17.428], [8.236, 4.591, 19.962], [8.005, 9.71, 23.391], [4.226, 9.706, 22.005], [0.092, 0.961, 22.291], [8.006, 2.709, 23.395], [5.737, 4.511, 20.085], [8.006, 6.21, 23.398], [2.754, 6.205, 23.4], [0.091, 7.96, 22.292], [3.899, 7.957, 23.823], [5.047, 3.51, 15.108], [3.904, 4.455, 23.825], [8.569, 3.962, 15.48], [5.34, 7.957, 22.295], [0.361, 8.052, 20.233], [4.228, 6.207, 22.012], [6.699, 9.597, 19.638], [1.458, 7.957, 23.768], [0.095, 4.46, 22.295], [3.374, 3.481, 19.609], [1.509, 9.718, 19.602], [9.15, 0.957, 23.816], [9.477, 9.711, 21.999], [5.378, 6.404, 18.288], [3.898, 0.952, 23.818], [1.508, 2.717, 21.812], [5.265, 9.3, 18.108], [0.512, 4.473, 20.088], [2.743, 0.79, 20.094], [3.733, 7.669, 17.806], [5.345, 4.459, 22.299], [4.868, 7.905, 16.047], [1.609, 2.559, 19.629], [6.64, 2.447, 14.694], [4.231, 2.71, 22.011], [1.504, 9.708, 21.809], [9.154, 4.458, 23.819], [5.34, 0.957, 22.293], [0.072, 6.372, 18.256], [1.957, 2.754, 16.343], [1.461, 4.46, 23.773], [8.998, 1.257, 16.358], [9.478, 6.21, 22.009], [1.131, 6.255, 15.246], [7.636, 10.105, 17.717], [4.484, 0.56, 12.911], [1.008, 4.489, 15.799], [8.992, 8.513, 13.639], [4.823, 1.278, 11.344], [6.101, 4.798, 16.271], [7.775, 5.636, 15.75], [3.17, 9.769, 14.819], [2.424, 9.551, 17.635], [5.595, 2.672, 18.252], [0.677, 7.099, 13.513], [2.244, 7.328, 16.317], [6.151, 9.122, 16.399], [-0.006, 8.99, 11.518], [4.155, 1.624, 19.088], [3.65, 1.911, 15.014], [9.113, 0.764, 18.306], [0.928, 9.845, 13.467], [7.029, 6.166, 14.058], [8.641, 2.956, 11.846], [8.483, 2.075, 14.808], [8.555, 2.691, 18.387], [1.624, 9.702, 15.931], [3.637, 3.949, 16.537], [5.543, 0.935, 20.133]]}, "run_times": ["melt and quench of 2 cells with the learned potential PET-MAD, 64 runs (170 atoms): 2,412 to 5,219 s each on 4 vCPUs (AMD EPYC, Intel Xeon).", "r²SCAN relaxation, 128 runs (170 atoms): 120 to 754 s each on 16 vCPUs (AMD EPYC, Intel Xeon).", "HSE06 single point, 4 runs (170 atoms): 473 to 785 s each on 16 vCPUs (AMD EPYC, Intel Xeon)."]}